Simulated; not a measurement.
{"formula": "Y2ZnTiO6", "space_group": "P2_1/c", "property": "relaxed structure and formation energy", "method": {"name": "r²SCAN", "program": "dft", "known_error": "On oxides and halides in our tests, it missed measured formation enthalpies by 0.07 eV per atom and volumes by 1% on average. Its competing phases and elements may have used any of our builds. Put on one zero, their energies agreed within 0.13 meV per atom in nine of ten, but about one magnetic run in fifty ended in another state."}, "notes": ["A learned potential took the relaxation's first steps, and DFT finished it. No distortion of lower symmetry was looked for, except any that an order of spins or orbitals brings, so the crystal may be unstable against one.", "The hull is built from a list of measured and predicted phases of these elements, in the same method. Most of those were relaxed by a learned potential and then loosely by DFT, which in a few left the potential's cell as it was.", "In our tests the cohesive energies of 22 transition metals missed by 0.4 eV per atom on average, and a compound carries its elements' errors in proportion.", "A label such as O1 counts that element's sites, in the structure's order.", "The formation energy is relative to hcp Y (ferromagnetic in r²SCAN, unlike the real metal; the moments lower that metal by about 40 meV per Y atom), hcp Zn, ω-Ti (lower in r²SCAN than its usual form) and O₂ molecules.", "Our list of phases has no other structure of this formula, so none was compared.", "In a wide-gap oxide of Ti, V, Nb, Ta, Mo or W, the gap in r²SCAN is typically 0 to 15% below the measured edge of absorption, by our tests."], "structure": {"cell": {"a": 5.293, "b": 5.632, "c": 9.241, "beta": 124.3}, "sites": [["Y", "4e", 0.2281, 0.0705, 0.7477], ["Zn", "2a", 0, 0, 0], ["Ti", "2d", 0.5, 0, 0.5], ["O", "4e", 0.1444, 0.1843, 0.4441], ["O", "4e", 0.256, 0.7053, 0.4364], ["O", "4e", 0.3753, 0.0446, 0.258]], "relaxed_in": "r²SCAN", "before_relaxation": {"source": "a calculated one from the Open Quantum Materials Database", "space_group": "P2_1/c", "cell": {"a": 5.297, "b": 5.647, "c": 9.261, "beta": 124.22}, "sites": [["Y", "4e", 0.2264, 0.0716, 0.7474], ["Zn", "2a", 0, 0, 0], ["Ti", "2d", 0.5, 0, 0.5], ["O", "4e", 0.1427, 0.1855, 0.4436], ["O", "4e", 0.2547, 0.7054, 0.4353], ["O", "4e", 0.3771, 0.0452, 0.2578]]}}, "values": {"formation_energy_eV_per_atom": -3.297, "energy_above_hull_meV_per_atom": 24, "cohesive_energy_eV_per_atom": 6.44, "band_gap_eV": 3.49, "gap_is_direct": true, "least_direct_gap_eV": 3.49, "density_g_per_cm3": 5.65, "volume_Å3_per_atom": 11.38, "magnetic_order": "none", "dimensions_of_bonding": 3, "is_polar": false, "nearest_neighbours_Å": {"Ti–O": 1.95, "Zn–O": 2.09, "Y–O": 2.23}, "neighbours": {"Y": "8 O at 2.23 to 2.75 Å [1 more O at 3.23 Å]", "Zn": "6 O (2 at 2.09, 2 at 2.10 and 2 at 2.11 Å) [ZnO₆ octahedron, angles 86 to 94°]", "Ti": "6 O (2 at 1.95, 2 at 1.96 and 2 at 1.98 Å) [TiO₆ octahedron]", "O1": "1 Ti at 1.95 Å, 1 Zn at 2.11 Å and 3 Y (1 at 2.27, 1 at 2.51 and 1 at 2.66 Å)", "O2": "1 Ti at 1.98 Å, 1 Zn at 2.10 Å and 3 Y (1 at 2.28, 1 at 2.48 and 1 at 2.75 Å)", "O3": "1 Ti at 1.96 Å, 1 Zn at 2.09 Å and 2 Y at 2.23 and 2.29 Å"}, "shortest_distances_of_other_pairs_Å": {"Y–Zn": 3.07, "Y–Ti": 3.09, "Y–Y": 3.73, "Zn–Ti": 3.82}, "lowest_mixture_of_other_formulas": [{"formula": "Y2TiO5", "space_group": "Pnma", "share_of_atoms": 0.8, "formation_energy_eV_per_atom": -3.742, "structure_is_from": "the Materials Project"}, {"formula": "ZnO", "space_group": "P6_3mc", "share_of_atoms": 0.2, "formation_energy_eV_per_atom": -1.636, "structure_is_from": "the Materials Project"}], "energy_above_that_mixture_meV_per_atom": 24}, "notes_on_the_results": {"notes": ["Through its 8 O, Y shares faces with 1 Zn and 1 Ti, edges with 4 Y, 2 Zn and 2 Ti, and corners with 6 Y, 1 Zn and 1 Ti. Through its 6 O, Zn shares faces with 2 Y, edges with 4 Y, and corners with 2 Y and 6 Ti. Through its 6 O, Ti shares faces with 2 Y, edges with 4 Y, and corners with 2 Y and 6 Zn.", "No moments survive from a start with parallel spins.", "The band gap is direct, at the zone-boundary point k = (0.5, 0, 0). The valence bands are as high at a point near k = (0.46, 0, −0.42), to within 0.01 eV. Here k is in the reciprocal axes of the conventional cell."]}, "run_times": {"relaxation_and_ground_state": ["The learned potential PET-MAD, first guess at the structure, which DFT may not use (20 atoms): 15 s on 4 vCPUs (Intel Xeon).", "r²SCAN single point (20 atoms, 48 k-points, spin-polarised): 24 s on 4 vCPUs (AMD EPYC).", "r²SCAN single point (20 atoms, 180 k-points): 8 s on 16 vCPUs (AMD EPYC).", "r²SCAN relaxation (20 atoms, 48 k-points, 5 steps): 9 s on 16 vCPUs (AMD EPYC).", "r²SCAN single point with band energies, 2 runs (20 atoms, 48 k-points): 6 s (bands at 33 k-points) and 10 s (bands at 97 k-points) on 16 vCPUs (AMD EPYC).", "r²SCAN single point with band energies (20 atoms, 48 k-points, bands at 30 k-points): 17 s on 4 vCPUs (AMD EPYC).", "Together these used 13 vCPU-minutes."]}}